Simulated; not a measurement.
{"formula": "Bi2MgO5", "space_group": "Pbca", "property": "effective masses", "method": {"name": "r²SCAN without spin–orbit coupling or phonons, as the bare bands' conductivity masses, averaged over each edge's carriers at 300 K", "program": "The DFT code and BoltzTraP2 26.3.1"}, "notes": ["A carrier's mass is the harmonic mean over directions.", "The distance to the next band is the least at one k-point, among the states within 0.1 eV of the edge.", "Coordinates of k are in the reciprocal axes of the conventional cell."], "caution": "Some of these results are doubtful; see the notes after them.", "structure": {"cell": {"a": 5.506, "b": 16.031, "c": 10.122}, "sites": [["Bi", "8c", 0.1134, 0.2478, 0.137], ["Bi", "8c", 0.1042, 0.0648, 0.8834], ["Mg", "8c", -0.053, 0.5987, 0.1438], ["O", "8c", 0.0262, 0.6797, 0.6889], ["O", "8c", 0.1049, 0.5119, 0.7694], ["O", "8c", 0.1806, 0.6353, 0.0058], ["O", "8c", 0.1871, 0.5512, 0.4811], ["O", "8c", 0.3197, 0.1699, 0.2714]], "relaxed_in": "r²SCAN", "starting_structure": "a calculated one from the Materials Project"}, "values": {"electron_mass_mₑ": 0.47, "electron_masses_by_direction_mₑ": {"along c": 0.43, "along a": 0.47, "along b": 0.51}, "electron_density_of_states_mass_mₑ": 0.45, "effective_density_of_conduction_states_at_300_K_per_cm3": 7.5e+18, "conduction_bottom_at": "Γ", "distance_to_the_next_conduction_band_eV": 0.27, "hole_mass_mₑ": 6.9, "hole_masses_by_direction_mₑ": {"along a": 5.6, "along c": 6.2, "along b": 11}, "hole_density_of_states_mass_mₑ": 7.7, "effective_density_of_valence_states_at_300_K_per_cm3": 5.4e+20, "valence_top_at": "near k = (0.2, 0, 0)", "distance_to_the_next_valence_band_eV": 0.0}, "ground_state": {"method": "r²SCAN", "program": "dft", "energy_above_hull_meV_per_atom": 34, "magnetic_order": "none"}, "notes_on_the_results": {"notes": ["The gap of these bands, 0.97 eV, is well under HSE06's with spin–orbit coupling, 1.67, so their edges may be other states than the real ones, or have other shapes.", "The remaining notes are on the crystal's structure and ground state.", "The crystal's relaxation moved far from the starting structure.", "At its size, the gap in r²SCAN is typically 20 to 40% too narrow, by our tests, and can be under half the real one."], "on_the_method": {"known_error": "We have no test on bands as narrow as its holes', whose masses depend strongly on the functional, and whose real carriers often hop as small polarons."}}, "run_times": {"this_property": ["r²SCAN single point with band energies, 7 runs (64 atoms, 30 k-points): from 25 s (bands at 1 k-point) to 4.8 min (bands at 320 k-points) on 16 vCPUs (AMD EPYC), summing to 16 min.", "BoltzTraP2, band interpolation and Boltzmann transport (64 atoms, 10 bands, 395 irreducible k-points): 8 s on 4 vCPUs (AMD EPYC).", "Together these used 4.4 vCPU-hours."]}}